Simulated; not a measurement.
{"formula": "BaPbSi2O6", "space_group": "Cmcm", "property": "Seebeck coefficient against doping and temperature", "of": {"carriers": "holes"}, "method": {"name": "Boltzmann equation at a constant relaxation time, on r²SCAN's bands with spin–orbit coupling", "program": "The DFT code and BoltzTraP2 26.3.1", "known_error": "In our only tests with gaps over 1 eV in r²SCAN, on three oxides and TiCoSb, whose gaps reach 2.2 eV, it fell short of all 14 measured coefficients, typically by a third."}, "notes": ["BoltzTraP2 interpolated the bands from 170 k-points that symmetry leaves distinct, and misses further points near the edges by about 2 meV.", "Each mass is that of one parabolic band with as many holes and the same conductivity or Seebeck coefficient.", "While one sign of carrier conducts, the coefficient depends on how the relaxation time changes with energy, and not on its length. The second set of values has scattering in proportion to the density of states, which in doped crystals missed measurements by more, nearly always falling short, and sometimes had the wrong sign.", "Doping only moves the Fermi level in the static crystal's bands, which is crude at 10²¹ per cm³. Phonon drag and polarons are left out, and whether the crystal can be so doped or so heated isn't calculated.", "The remaining notes are on the crystal's structure and ground state.", "The gap in r²SCAN is typically 20 to 30% too narrow, by our tests.", "With spin–orbit coupling a gap in r²SCAN is usually too narrow, so it needn't be nearer the real one than the gap without."], "caution": "Some of these results are doubtful; see the notes after them.", "values": {"net_doping_per_cm3": [1e+18, 1e+19, 1e+20, 1e+21], "seebeck_coefficient_microvolt_per_K": {"300 K": [723, 525, 327, 138], "600 K": [794, 596, 398, 203], "900 K": [828, 630, 431, 233]}, "seebeck_coefficient_with_scattering_by_density_of_states_microvolt_per_K": {"300 K": [707, 509, 311, 120], "600 K": [775, 577, 379, 185], "900 K": [814, 616, 417, 221]}, "seebeck_coefficient_by_axis_microvolt_per_K": {"a": {"300 K": [722, 524, 326, 135], "600 K": [784, 586, 388, 190], "900 K": [812, 614, 415, 216]}, "b": {"300 K": [690, 492, 293, 98], "600 K": [773, 574, 377, 191], "900 K": [831, 633, 435, 244]}, "c": {"300 K": [742, 544, 348, 181], "600 K": [868, 670, 473, 280], "900 K": [901, 703, 504, 304]}}, "conductivity_over_relaxation_time_1e18_per_ohm_m_s": {"300 K": [0.0069, 0.069, 0.68, 6.3], "600 K": [0.0061, 0.061, 0.6, 5.8], "900 K": [0.0055, 0.055, 0.55, 5.3]}, "conductivity_over_relaxation_time_by_axis_1e18_per_ohm_m_s": {"a": {"300 K": [0.018, 0.18, 1.8, 17], "600 K": [0.016, 0.16, 1.5, 15], "900 K": [0.013, 0.13, 1.3, 12]}, "b": {"300 K": [0.00068, 0.0068, 0.066, 0.5], "600 K": [0.00046, 0.0046, 0.045, 0.4], "900 K": [0.0004, 0.004, 0.04, 0.38]}, "c": {"300 K": [0.0016, 0.016, 0.16, 1.6], "600 K": [0.0022, 0.022, 0.22, 2.4], "900 K": [0.0028, 0.028, 0.29, 3.0]}}, "fermi_level_below_the_valence_band_top_eV": {"300 K": [-0.17, -0.11, -0.05, 0.03], "600 K": [-0.38, -0.26, -0.14, 0.0], "900 K": [-0.6, -0.42, -0.24, -0.05]}, "conductivity_mass_in_electron_masses": {"300 K": [4.1, 4.1, 4.1, 4.5], "600 K": [4.6, 4.7, 4.7, 4.8], "900 K": [5.1, 5.1, 5.2, 5.3]}, "seebeck_mass_in_electron_masses": {"300 K": [5.9, 5.9, 5.8, 5.4], "600 K": [5.1, 5.1, 5.1, 4.9], "900 K": [4.4, 4.4, 4.4, 4.2]}, "highest_power_factor_over_relaxation_time_1e10_W_per_m_K2_s": {"300 K": 12, "600 K": 24, "900 K": 29}, "doping_at_that_power_factor_per_cm3": {"300 K": 7e+20, "600 K": 1e+21, "900 K": 1e+21}, "seebeck_coefficient_at_that_power_factor_microvolt_per_K": {"300 K": 167, "600 K": 203, "900 K": 233}, "gap_of_these_bands_eV": 4.21}, "structure": {"cell": {"a": 5.527, "b": 15.481, "c": 7.326}, "sites": [["Ba", "4c", 0, 0.281, 0.25], ["Pb", "4c", 0, 0.5743, 0.25], ["Si", "8f", 0, 0.1043, 0.5298], ["O", "4a", 0, 0, 0], ["O", "4c", 0, 0.876, 0.25], ["O", "16h", 0.2422, 0.1476, 0.0504]], "relaxed_in": "r²SCAN", "starting_structure": "a measured one from the Crystallography Open Database"}, "ground_state": {"method": "r²SCAN", "program": "dft", "energy_above_hull_meV_per_atom": 0, "magnetic_order": "none"}, "notes_on_the_results": {"notes": ["The bands have a gap of 4.21 eV, against a gap of 4.41 eV without spin–orbit coupling.", "Within 0.3 eV of their top, the valence bands have maxima at the zone-boundary point k = (0.5, 0.5, 0) (one valley), at the zone-boundary point k = (0.5, 0.5, 0.5) (one valley, 0.05 eV lower), at the zone-boundary point k = (0, 0, 0.5) (one valley, shared by 2 bands, 0.13 eV lower) and at a point near k = (0.22, 1, 0.5) (2 valleys, 0.29 eV lower). Here k is in the reciprocal axes of the conventional cell. Valleys with a barrier of under 15 meV between them count as one.", "The values without an axis are for grains of all orientations side by side. It can conduct under 5% as well along b as it does at best, so the coefficient there is of little use.", "The highest power factor is sought among the dopings of 10¹⁷ to 10²¹ per cm³ that give the coefficient the carriers' own sign, and leave the Fermi level within 0.5 eV of the gap. At 600 and 900 K it is still rising at one of those limits."]}, "run_times": {"this_property": ["r²SCAN+SOC single point with band energies, 2 runs (20 atoms, 36 k-points): 20 s (bands at 34 k-points) and 90 s (bands at 176 k-points) on 16 vCPUs (AMD EPYC).", "BoltzTraP2, band interpolation and Boltzmann transport (20 atoms, 12 bands, 170 irreducible k-points): 5 s on 4 vCPUs (AMD EPYC).", "BoltzTraP2, band interpolation and search for valleys (20 atoms, 12 bands, 170 irreducible k-points): 2 s on 4 vCPUs (Intel Xeon).", "Together these used 30 vCPU-minutes."]}}